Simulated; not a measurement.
{"formula": "VRh", "space_group": "P4/mmm", "property": "surface energy and work function", "of": {"face": "(1 0 1)", "termination": "VRh, with VRh at 2.17 Å beneath it as cut"}, "method": {"name": "r²SCAN on a slab", "program": "dft", "known_error": "In our r²SCAN tests, work functions were 0.2 eV too low on average and up to 0.7 (37 faces of 16 crystals), and five elements' mean surface energies within 21% of measurement; compounds' are untested."}, "notes": ["The surface stress is rough: in our test on one face of a metal, it went from 0.8 to 1.9 N/m with the mesh and the thickness.", "The cut breaks 32.5 V–Rh (2.64 Å), 8.1 Rh–Rh (2.72 Å) and 8.1 V–V (2.72 Å) bonds per nm², for the two new faces together.", "The slab is bare and stoichiometric. A learned potential (PET-OMat) chose its cut and starting positions, from which r²SCAN relaxed it, with its middle held. A reconstruction may have been missed, and no other thickness was tried.", "The remaining notes are on the crystal's structure and ground state.", "A real form can lie above another if it is made at high pressure or temperature. DFT can also misrank two forms, as r²SCAN puts rutile above anatase, and hcp Co above bcc."], "structure": {"cell": {"a": 2.718, "c": 3.628}, "sites": [["V", "1a", 0, 0, 0], ["Rh", "1d", 0.5, 0.5, 0.5]], "relaxed_in": "r²SCAN", "starting_structure": "a measured one from the Crystallography Open Database", "slab": {"atoms": 14, "thickness_A": 15.2, "surface_cell": {"a": 2.72, "b": 4.53, "gamma": 90.0}}}, "values": {"surface_energy_J_per_m2": 2.51, "work_function_eV": 4.74, "tensile_surface_stress_averaged_over_directions_N_per_m": 1.8, "outer_atoms_move_out_from_slab_middle_A": {"Rh": -0.05, "V": -0.13}}, "ground_state": {"method": "r²SCAN", "program": "dft", "energy_above_hull_meV_per_atom": 43, "magnetic_order": "none"}, "notes_on_the_results": {"notes": ["The remaining notes are on the crystal's structure and ground state.", "The crystal lies 43 meV per atom above another structure of this formula, one from the Materials Project in space group Cmmm."]}, "run_times": {"this_property": ["The learned potential PET-OMat, first guess at the structure, which DFT may not use (2 atoms): 7 s on 4 vCPUs (AMD EPYC).", "The learned potential PET-OMat, screening and relaxations of candidate slabs, 3 runs (at most 112 atoms): from 16 s (1 face) to 77 s (12 faces) on 16 vCPUs (AMD EPYC), summing to 1.9 min.", "r²SCAN relaxation in a fixed cell, 4 runs (cell with vacuum): from 15 s (14 atoms, 112 k-points, 4 steps) to 26 s (24 atoms, 70 k-points, 4 steps) on 16 vCPUs (AMD EPYC), summing to 85 s.", "r²SCAN relaxation in a fixed cell (8 atoms, 196 k-points, cell with vacuum, 6 steps): 17 s on 4 vCPUs (AMD EPYC).", "r²SCAN single point, 4 runs (cell with vacuum): from 18 s (12 atoms, 300 k-points) to 40 s (24 atoms, 160 k-points) on 16 vCPUs, summing to 97 s.", "r²SCAN single point, 6 runs: from 7 s to 14 s (both of those: 2 atoms, 7,200 k-points) on 4 vCPUs (AMD EPYC), summing to 65 s.", "Together these used 85 vCPU-minutes.", "These runs were for 5 cuts of its faces together."]}}